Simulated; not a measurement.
{"formula": "Zr2ON2", "space_group": "P1", "property": "relaxed structure and formation energy", "method": {"name": "r²SCAN", "program": "dft", "known_error": "On compounds other than oxides and halides in our tests, it missed measured formation enthalpies by 0.06 eV per atom and volumes by 1.6% on average. Its competing phases and elements may have used any of our builds. Put on one zero, their energies agreed within 0.13 meV per atom in nine of ten, but about one magnetic run in fifty ended in another state."}, "notes": ["A learned potential took the relaxation's first steps, and DFT finished it. No distortion of lower symmetry was looked for, except any that an order of spins or orbitals brings, so the crystal may be unstable against one.", "The hull is built from a list of measured and predicted phases of these elements, in the same method. Most of those were relaxed by a learned potential and then loosely by DFT, which in a few left the potential's cell as it was.", "In our tests the cohesive energies of 22 transition metals missed by 0.4 eV per atom on average, and a compound carries its elements' errors in proportion.", "A label such as Zr1 counts that element's sites, in the structure's order.", "The formation energy is relative to ω-Zr (lower in r²SCAN than its usual form), O₂ molecules and N₂ molecules.", "The gap in r²SCAN is typically 20 to 30% too narrow, by our tests."], "structure": {"cell": {"a": 8.777, "b": 8.783, "c": 8.789, "alpha": 109.38, "beta": 109.43, "gamma": 109.51}, "sites": [["Zr", "1a", 0, 0, 0], ["Zr", "1a", 0.0045, 0.5059, 0.4982], ["Zr", "1a", 0.0389, 0.284, 0.8259], ["Zr", "1a", 0.2165, 0.2504, 0.5342], ["Zr", "1a", 0.2356, 0.528, 0.28], ["Zr", "1a", 0.2524, 0.033, 0.7738], ["Zr", "1a", 0.2788, 0.8145, 0.0362], ["Zr", "1a", 0.4595, 0.7838, 0.7505], ["Zr", "1a", 0.4928, 0.5643, 0.0686], ["Zr", "1a", 0.5045, 0.0693, 0.5698], ["Zr", "1a", 0.5451, 0.2808, 0.3187], ["Zr", "1a", 0.7281, 0.7543, 0.5355], ["Zr", "1a", 0.7534, 0.0342, 0.2857], ["Zr", "1a", 0.765, 0.5344, 0.7858], ["Zr", "1a", 0.7864, 0.3156, 0.0325], ["Zr", "1a", 0.9705, 0.7929, 0.2544], ["O", "1a", 0.2855, 0.088, 0.0628], ["O", "1a", 0.4748, 0.4826, 0.2684], ["O", "1a", 0.4808, 0.3074, 0.5493], ["O", "1a", 0.4972, 0.8059, 0.5153], ["O", "1a", 0.5308, 0.7949, 0.0109], ["O", "1a", 0.7047, 0.5231, 0.0072], ["O", "1a", 0.7146, 0.7735, 0.8002], ["O", "1a", 0.9772, 0.2684, 0.5546], ["N", "1a", 0.0137, 0.2646, 0.058], ["N", "1a", 0.0208, 0.7631, 0.0198], ["N", "1a", 0.0238, 0.5799, 0.2955], ["N", "1a", 0.209, 0.7629, 0.7582], ["N", "1a", 0.2214, 0.9907, 0.5118], ["N", "1a", 0.2486, 0.5721, 0.0511], ["N", "1a", 0.2656, 0.5014, 0.5235], ["N", "1a", 0.2993, 0.3081, 0.8178], ["N", "1a", 0.5105, 0.0217, 0.3166], ["N", "1a", 0.5245, 0.0633, 0.8266], ["N", "1a", 0.7385, 0.2603, 0.2403], ["N", "1a", 0.7569, 0.8008, 0.3243], ["N", "1a", 0.787, 0.3001, 0.7701], ["N", "1a", 0.7911, 0.5463, 0.5565], ["N", "1a", 0.9779, 0.9986, 0.7421], ["N", "1a", 0.9891, 0.0496, 0.2523]], "relaxed_in": "r²SCAN", "before_relaxation": {"source": "a calculated one from the Materials Project", "space_group": "P1", "cell": {"a": 8.779, "b": 8.786, "c": 8.793, "alpha": 109.37, "beta": 109.44, "gamma": 109.51}, "sites": [["Zr", "1a", 0, 0, 0], ["Zr", "1a", 0.0044, 0.5059, 0.4982], ["Zr", "1a", 0.0388, 0.2839, 0.8258], ["Zr", "1a", 0.2165, 0.2503, 0.5341], ["Zr", "1a", 0.2356, 0.528, 0.2799], ["Zr", "1a", 0.2525, 0.033, 0.7739], ["Zr", "1a", 0.2787, 0.8143, 0.036], ["Zr", "1a", 0.4595, 0.7838, 0.7505], ["Zr", "1a", 0.4928, 0.5643, 0.0685], ["Zr", "1a", 0.5044, 0.0691, 0.5697], ["Zr", "1a", 0.545, 0.2807, 0.3186], ["Zr", "1a", 0.728, 0.7542, 0.5354], ["Zr", "1a", 0.7534, 0.0342, 0.2856], ["Zr", "1a", 0.7648, 0.5344, 0.7857], ["Zr", "1a", 0.7865, 0.3157, 0.0325], ["Zr", "1a", 0.9706, 0.7929, 0.2544], ["O", "1a", 0.2854, 0.088, 0.0627], ["O", "1a", 0.4748, 0.4826, 0.2683], ["O", "1a", 0.4807, 0.3074, 0.5492], ["O", "1a", 0.4971, 0.8058, 0.5152], ["O", "1a", 0.5308, 0.7948, 0.0108], ["O", "1a", 0.7047, 0.5231, 0.0072], ["O", "1a", 0.7146, 0.7735, 0.8002], ["O", "1a", 0.9772, 0.2683, 0.5544], ["N", "1a", 0.0136, 0.2645, 0.0579], ["N", "1a", 0.0208, 0.7631, 0.0198], ["N", "1a", 0.0238, 0.5798, 0.2955], ["N", "1a", 0.2089, 0.7629, 0.7582], ["N", "1a", 0.2214, 0.9907, 0.5118], ["N", "1a", 0.2485, 0.572, 0.051], ["N", "1a", 0.2657, 0.5015, 0.5236], ["N", "1a", 0.2992, 0.308, 0.8177], ["N", "1a", 0.5104, 0.0216, 0.3165], ["N", "1a", 0.5246, 0.0633, 0.8266], ["N", "1a", 0.7384, 0.2602, 0.2402], ["N", "1a", 0.7569, 0.8008, 0.3243], ["N", "1a", 0.7869, 0.3, 0.77], ["N", "1a", 0.791, 0.5463, 0.5564], ["N", "1a", 0.9779, 0.9986, 0.742], ["N", "1a", 0.9891, 0.0495, 0.2523]]}}, "values": {"formation_energy_eV_per_atom": -2.398, "energy_above_hull_meV_per_atom": 6, "cohesive_energy_eV_per_atom": 7.16, "band_gap_eV": 2.03, "gap_is_direct": false, "least_direct_gap_eV": 2.17, "density_g_per_cm3": 5.76, "volume_Å3_per_atom": 13.05, "magnetic_order": "none", "dimensions_of_bonding": 3, "is_polar": true, "nearest_neighbours_Å": {"Zr–N": 2.07, "Zr–O": 2.12}, "neighbours": {"Zr1, Zr4, Zr10 and Zr13": "4 N at 2.14 to 2.24 Å and 2 O at 2.15 to 2.23 Å", "Zr2, Zr3, Zr6, Zr15 and Zr16": "5 N at 2.11 to 2.27 Å and 1 O at 2.21 to 2.32 Å", "Zr5 and Zr7": "4 N at 2.09 to 2.20 Å and 2 O at 2.29 to 2.35 Å", "Zr8, Zr9 and Zr11": "3 O at 2.12 to 2.26 Å and 3 N at 2.07 to 2.23 Å", "Zr12 and Zr14": "3 N at 2.08 to 2.13 Å and 3 O at 2.18 to 2.33 Å", "O1, O2, O3, O4, O5, O6 and O7": "4 Zr at 2.12 to 2.35 Å", "O8": "4 Zr at 2.16 to 2.26 Å", "N1, N2, N3, N5, N6, N10 and N14": "4 Zr at 2.09 to 2.25 Å", "N4, N7, N8, N9, N11, N12, N13, N15 and N16": "4 Zr at 2.07 to 2.27 Å"}, "shortest_distances_of_other_pairs_Å": {"Zr–Zr": 3.23}, "lowest_mixture_of_other_formulas": [{"formula": "Zr3O3N2", "space_group": "Cm", "share_of_atoms": 0.533, "formation_energy_eV_per_atom": -2.903, "structure_is_from": "the Materials Project"}, {"formula": "Zr3N4", "space_group": "Pnma", "share_of_atoms": 0.467, "formation_energy_eV_per_atom": -1.806, "structure_is_from": "the Materials Project"}], "energy_above_that_mixture_meV_per_atom": -7}, "notes_on_the_results": {"notes": ["Through its 1 to 3 O and 3 to 5 N, each Zr shares edges with 6 Zr, and corners with 6 Zr (Zr–N/O–Zr 120 to 131°).", "The crystal lies 6 meV per atom above another structure of this formula, one from the Materials Project in space group P1 too but with its atoms arranged differently. That structure has a formation energy of −2.404 eV per atom and 13.1 Å³ per atom, and is listed with 40 atoms in its primitive cell. On its own mesh of k-points, that structure's gap is 2.1 eV in r²SCAN.", "No moments survive from a start with parallel spins.", "The band gap is indirect, from the zone-boundary point k = (−0.5, 0.5, 0.5) to Γ. The least direct gap lies at Γ. Here k is in the reciprocal axes of the conventional cell."]}, "run_times": {"relaxation_and_ground_state": ["The learned potential PET-MAD, first guess at the structure, which DFT may not use (40 atoms): 17 s on 4 vCPUs (AMD EPYC).", "r²SCAN single point, 2 runs (40 atoms): 17 s (3×3×3 k-mesh, spin-polarised) and 37 s (96 k-points) on 16 vCPUs (AMD EPYC).", "r²SCAN relaxation (40 atoms, 3×3×3 k-mesh, 6 steps): 43 s on 16 vCPUs (Intel Xeon).", "r²SCAN single point with band energies, 2 runs (40 atoms, 3×3×3 k-mesh): 40 s (bands at 29 k-points) and 1.8 min (bands at 120 k-points) on 16 vCPUs (Intel Xeon).", "Together these used 66 vCPU-minutes."]}}